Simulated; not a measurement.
{"formula": "LiSrAlF6", "space_group": "P-31c", "property": "the elastic constants, and the bulk, shear and Young's moduli", "method": {"name": "small strains, starting from the crystal as relaxed in AM05", "program": "VASP 6.6.1", "run_in": "AM05", "as_run": ["VASP strained the relaxed crystal, in AM05."], "in_general": "The cell is strained slightly along each independent direction, its atoms are relaxed, and the elastic constants are read from the stresses, in the ground state's own method and magnetic order. The moduli are Hill's means for a dense polycrystal at 0 K. They say how a perfect crystal gives at first, and nothing of when it yields or breaks. Our DFT code, VASP or ABINIT gives the forces and stresses, and our own scripts fit the constants to them. Outside our DFT code they also relax the atoms, and they correct VASP's stress for its cutoff."}, "notes": ["VASP strained the relaxed crystal, in AM05."], "caution": "Some of these results are doubtful; see the notes after them.", "values": {"bulk_modulus_in_GPa": null, "shear_modulus_in_GPa": null, "Young's_modulus_in_GPa": null}, "structure": {"cell": {"a": 5.122, "c": 10.266}, "sites": [["Li", "2c", "1/3", "2/3", 0.25], ["Sr", "2b", 0, 0, 0], ["Al", "2d", "2/3", "1/3", 0.25], ["F", "12i", 0.0319, 0.3856, 0.6485]], "relaxed_in": "AM05", "starting_structure": "a calculated one from the Materials Project"}, "notes_on_the_results": {"notes": ["Stiffness: no reliable result. Two cells with opposite strains lie on average 0.07 meV per atom lower than they would if their stress were linear in the strain, so the stresses give no reliable elastic constants. That happens where the atoms are about to shift off their places, and any strain of that kind tips them.", "A linear fit to the stresses all the same gives, in GPa, C₁₁ = 98.7, C₁₂ = 36.0, C₁₃ = 43.2, C₃₃ = 97.4, C₄₄ = 41.4, C₁₅ = 17.2 (atoms relaxed under strains of about 1%, x along a and y in the plane of a and b). Hill's mean of those gives a bulk modulus of 59.9 GPa and a shear modulus of 30.8 GPa. These numbers may be far off, and don't count as results."]}, "run_times": {"this_calculation": ["The learned potential PET-OMat, finite-difference Hessian to precondition DFT's relaxation, 5 runs (18 atoms): 9 to 13 s each on 4 vCPUs (AMD EPYC), summing to 56 s.", "VASP, AM05 relaxation in a fixed cell for the elastic constants, 5 runs (18 atoms, 108 k-points): from 60 s to 3.6 min (both of those: 2 steps) on 32 vCPUs, summing to 11 min.", "Together these used 6.0 vCPU-hours."]}}